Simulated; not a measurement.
{"formula": "SrIn2Se4", "space_group": "I422", "property": "orbital make-up of the electronic states", "method": {"name": "r²SCAN+rVV10, with Löwdin's projections of the states", "program": "our DFT code", "known_error": "In our tests on 61 crystals, our DFT code and VASP agreed within 0.05 eV on a centre and 1 point on a share nine times in ten, but another choice of orbitals often changes a share by 10 to 60% of itself, and typically moves a centre by 0.1 eV, or by 0.3 for an early metal's d and 0.7 for a metal's p."}, "notes": ["Our DFT code projects the states on free atoms' orbitals, made orthogonal by Löwdin's method, and our own script averages over energy, so counts and shares are approximate.", "A shell's centre is the mean energy of the middle 80% of its filled states, over all its element's atoms, and its marks are the means around their 10% and 90% points. Its count includes its share of the bonds, so a formally empty shell has one too.", "Energies are from the valence-band top, and states are counted down to −17 eV. A shell may have gaps between its marks, so its centre is a mean and needn't be a level. Weight in a distant band can pull a mark far out, and the centre too.", "The shares of the highest filled and the lowest empty state are means over any states that are degenerate with them. Those within 0.3 eV can differ, since a flatter band nearby can outweigh that state.", "The rest of the states lies in shells that aren't named, such as most elements' outer s, or in no orbital, as between the atoms. At the lowest empty state it is so large that the named shells are a poor description. Most metals' empty p shells aren't projected on, so their neighbours' counts and shares take in part of that weight.", "The empty d shell of Sr is projected on for the shares, and not for the counts.", "The d shell of Sr is wide enough to take in part of the neighbours' states, so its weight in the filled states can be too high.", "These states are calculated without spin–orbit coupling, which would split In 5p and Se 4p.", "The remaining notes are on the crystal's structure and ground state.", "The gap in r²SCAN+rVV10 is typically 20 to 30% too narrow, by our tests."], "caution": "The crystal's structure or ground state is in some doubt; see the notes after the results.", "structure": {"cell": {"a": 7.781, "c": 6.678}, "sites": [["Sr", "2a", 0, 0, 0], ["In", "4c", 0, 0.5, 0], ["Se", "8j", 0.1817, 0.6817, 0.25]], "relaxed_in": "r²SCAN+rVV10", "starting_structure": "a calculated one from the Alexandria database"}, "values": {"filled_shells": {"In 5s": {"electrons_per_atom": 1.0, "centre_eV": -5.56, "lower_mark_eV": -12.4, "upper_mark_eV": -3.1}, "In 5p": {"electrons_per_atom": 1.6, "centre_eV": null, "lower_mark_eV": null, "upper_mark_eV": -1.2}, "Se 4p": {"electrons_per_atom": 4.7, "centre_eV": -1.68, "lower_mark_eV": -4.2, "upper_mark_eV": -0.4}}, "shares_within_0.3_eV_of_the_valence_band_top_percent": {"Se 4p": 93, "Sr 4d": 2, "In 5p": 2, "In 5s": 1, "the rest": 2}, "shares_within_0.3_eV_of_the_conduction_band_bottom_percent": {"In 5s": 36, "Se 4p": 31, "Sr 4d": 14, "In 5p": 4, "the rest": 14}, "shares_of_the_highest_filled_state_percent": {"Se 4p": 95, "Sr 4d": 2, "In 5p": 1, "the rest": 2}, "shares_of_the_lowest_empty_state_percent": {"Se 4p": 30, "In 5s": 23, "Sr 4d": 1, "the rest": 45}}, "ground_state": {"method": "r²SCAN+rVV10", "program": "our DFT code", "energy_above_hull_meV_per_atom": 43, "magnetic_order": "none"}, "notes_on_the_results": {"notes": ["Part of In 5p lies far down, among the s bands, which pull its lower mark down to −12.1 eV, and can pull its centre too, which comes out at −5.10 eV, so neither is given as a value.", "The remaining notes are on the crystal's structure and ground state.", "The crystal lies 43 meV per atom above another structure of this formula, one from the Materials Project in space group Fddd."]}, "run_times": {"this_property": ["Our DFT code, r²SCAN+rVV10 single point with density of states, 2 runs (7 atoms, 5×5×5 k-mesh, 11×11×11 k-mesh for the density of states): 20 to 24 s each on 16 vCPUs (AMD EPYC).", "Of these, the runs added for the analysis of the shells (methods run: r²SCAN+rVV10) used 6.4 vCPU-minutes.", "Of these, the runs added for the analysis of the band edges (methods run: r²SCAN+rVV10) used 5.3 vCPU-minutes.", "A calculation may also rest on runs that weren't added for it."]}}